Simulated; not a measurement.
{"formula": "Al2(HPO3)3", "space_group": "P6_3/m", "property": "electric field gradients and quadrupole couplings", "method": {"name": "r²SCAN", "program": "dft", "known_error": "In our tests on 74 crystals, 83 quadrupole couplings of various elements lay typically 10% from the measured ones, and within 25% four times in five, though small ones can be far off."}, "notes": ["The gradients are for atoms at rest. Vzz is the tensor's principal value of largest size. A coupling is the size of eQVzz/h, for the isotope's tabulated quadrupole moment Q (Stone, IAEA, INDC(NDS)-0833, 2021). A site's number counts its element's sites in the structure's order.", "Our tests had no ²H. Where water or a CH₃, NH₃ or NH₄ group turns, a measured coupling is an average, and can be far smaller.", "The remaining notes are on the crystal's structure and ground state.", "The gap in r²SCAN is typically 20 to 30% too narrow, by our tests."], "structure": {"cell": {"a": 7.878, "c": 7.105}, "sites": [["Al", "4f", "1/3", "2/3", 0.0555], ["H", "6h", 0.0152, 0.1764, 0.25], ["P", "6h", 0.3612, 0.0495, 0.25], ["O", "6h", 0.1367, 0.5175, 0.25], ["O", "12i", 0.1654, 0.7217, 0.571]], "relaxed_in": "r²SCAN", "starting_structure": "a measured one from the Crystallography Open Database"}, "values": {"sites": {"Al": {"Vzz_1e21_V_per_m2": 0.24, "asymmetry": 0.0, "Vzz_axis": "along c", "isotope": "27Al", "quadrupole_coupling_size_MHz": 0.838, "highest_NQR_line_MHz": 0.251}, "H": {"Vzz_1e21_V_per_m2": 1.79, "asymmetry": 0.0, "isotope": "2H", "quadrupole_coupling_size_MHz": 0.124, "highest_NQR_line_MHz": 0.093}, "P": {"Vzz_1e21_V_per_m2": -3.04, "asymmetry": 0.51}, "O1": {"Vzz_1e21_V_per_m2": 9.6, "asymmetry": 0.52, "isotope": "17O", "quadrupole_coupling_size_MHz": 5.95, "highest_NQR_line_MHz": 1.7}, "O2": {"Vzz_1e21_V_per_m2": 9.77, "asymmetry": 0.21, "isotope": "17O", "quadrupole_coupling_size_MHz": 6.04, "highest_NQR_line_MHz": 1.8}}}, "ground_state": {"method": "r²SCAN", "program": "dft", "energy_above_hull_meV_per_atom": 0, "magnetic_order": "none"}, "notes_on_the_results": {"notes": ["By Löwdin's projections, Al's p orbital along the axis of Vzz holds 0.40 electrons, and the two across it 0.41 each on average. These counts move charge from anions to cations, so they compare only between sites with like neighbours, and to about 0.03 electron. In our tests an imbalance of under 0.2 electron followed the gradient poorly."]}, "run_times": {"this_property": ["r²SCAN single point with electric field gradients (34 atoms, 150 k-points): 8 s on 16 vCPUs (AMD EPYC).", "r²SCAN single point (34 atoms, 150 k-points): 10 s on 16 vCPUs (AMD EPYC).", "Together these used 4.8 vCPU-minutes."]}}